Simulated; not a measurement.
{"formula": "LiAg2LaCl6", "space_group": "R3", "property": "electric field gradients and quadrupole couplings", "method": {"name": "r²SCAN+rVV10", "program": "dft", "known_error": "In our tests on 74 crystals, 83 quadrupole couplings of various elements lay typically 10% from the measured ones, and within 25% four times in five, though small ones can be far off."}, "notes": ["The gradients are for atoms at rest. Vzz is the tensor's principal value of largest size. A coupling is the size of eQVzz/h, for the isotope's tabulated quadrupole moment Q (Stone, IAEA, INDC(NDS)-0833, 2021). A site's number counts its element's sites in the structure's order.", "The remaining notes are on the crystal's structure and ground state.", "r²SCAN+rVV10 puts Cu's and Ag's filled d levels too high, so such a compound's gap is typically 1 to 2 eV too narrow, and can close."], "caution": "The crystal's structure or ground state is in some doubt; see the notes after the results.", "values": {"sites": {"Li": {"Vzz_1e21_V_per_m2": 0.0}, "Ag1": {"Vzz_1e21_V_per_m2": 1.5, "asymmetry": 0.0}, "Ag2": {"Vzz_1e21_V_per_m2": 3.29, "asymmetry": 0.0}, "La": {"Vzz_1e21_V_per_m2": 0.23, "asymmetry": 0.0, "isotope": "139La", "quadrupole_coupling_size_MHz": 1.15, "highest_NQR_line_MHz": 0.247}, "Cl1": {"Vzz_1e21_V_per_m2": 4.27, "asymmetry": 0.7, "Vzz_axis": "at 86° to its shortest bond (to Li)", "isotope": "35Cl", "quadrupole_coupling_size_MHz": 8.44, "highest_NQR_line_MHz": 4.55}, "Cl2": {"Vzz_1e21_V_per_m2": -4.35, "asymmetry": 0.8, "Vzz_axis": "at 83° to its shortest bond (to Li)", "isotope": "35Cl", "quadrupole_coupling_size_MHz": 8.59, "highest_NQR_line_MHz": 4.73}}}, "structure": {"cell": {"a": 6.76, "c": 18.52}, "sites": [["Li", "3a", 0, 0, 0], ["Ag", "3a", 0, 0, 0.2011], ["Ag", "3a", 0, 0, 0.6947], ["La", "3a", 0, 0, 0.5], ["Cl", "9b", 0.0016, 0.3003, 0.0889], ["Cl", "9b", 0.0227, 0.6873, 0.5952]], "relaxed_in": "r²SCAN+rVV10", "starting_structure": "a calculated one from the Alexandria database"}, "ground_state": {"method": "r²SCAN+rVV10", "program": "dft", "energy_above_hull_meV_per_atom": 75, "magnetic_order": "none"}, "notes_on_the_results": {"notes": ["By Löwdin's projections, Cl1's p orbital along the axis of Vzz holds 1.81 electrons, and the two across it 1.87 each on average; Cl2's p orbital along the axis of Vzz holds 1.89 electrons, and the two across it 1.83 each on average. These counts move charge from anions to cations, so they compare only between sites with like neighbours, and to about 0.03 electron. In our tests an imbalance of under 0.2 electron followed the gradient poorly.", "At Li, Vzz is under 0.005 in size, and is counted as zero.", "The remaining notes are on the crystal's structure and ground state.", "The crystal's relaxation moved far from the starting structure."]}, "run_times": {"this_property": ["r²SCAN+rVV10 single point with electric field gradients (10 atoms, 196 k-points): 38 s on 4 vCPUs (Intel Xeon).", "r²SCAN+rVV10 single point (10 atoms, 196 k-points): 47 s on 4 vCPUs (Intel Xeon).", "Together these used 5.7 vCPU-minutes."]}}